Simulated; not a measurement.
{"material": "amorphous Mg₀.₇Hf₀.₃O₁.₃ on Si", "family": "amorphous insulators on silicon, germanium and other cubic channels", "design": {"channel": "Si", "host": "Mg", "guest": "Hf", "share": 0.3, "nitrogen": 0}, "what": "one periodic stack of amorphous Mg₀.₇Hf₀.₃O₁.₃ and Si(001), with two interfaces", "formula": "Hf17Mg39O89Si88", "method": "A stack is periodic, with two abrupt interfaces on Si(001), and has no native oxide, interlayer, hydrogen or fixed charge. The insulator has just enough extra anions to take the electrons of the faces' cut bonds. The insulator was melted and quenched between the faces by the learned potential PET-MAD, with every mass set to 25 u, under restraints that keep the channel whole, its back bonds free of anions, the anions apart and the film unpolarised. Then r²SCAN relaxed it for up to about eight steps at one k-point, with the channel's inner planes held, and lined up the two sides by the potentials at their atoms. The insulator's edges are medians over 6 cells of the glass alone, which PET-MAD quenched and r²SCAN relaxed. They are from PBE0 with 1/ε∞ of exact exchange, in one snapshot of PET-MAD's zero-point and 300 K vibrations. The channel's edges are HSE06's at r²SCAN's lattice, with the valence edge raised as spin–orbit coupling raises r²SCAN's. The code is our DFT code, but for the channel's lattice and spin–orbit shift and the glass's ε∞, which are VASP's.", "check_against_measurements": {"summary": "This method failed its check, against internal photoemission from one group on 12 channels and photoemission from seven groups on silicon. Between channels, a change in the insulator's conduction edge over the channel's valence edge was 0.68 eV off (root mean square), where 0.5 was allowed and predicting no change gives 0.70. A change of insulator was 0.69 eV off for electrons, against 0.64, and 0.87 for holes, against 0.92. Without silica, both were about twice as far off as predicting no change. Against internal photoemission, the conduction edges of insulators other than silica lay 0.5 eV too low on silicon, on average, and 0.5 eV too high on germanium. Barriers for holes were 0.7 eV too high on average, and Al₂O₃'s and HfO₂'s on silicon 0.9 to 2.3 eV too high. Nine of the alloy channels weren't compared, SiGe among them. The channel's gap, which the barrier for electrons subtracts, is unchecked, as are the density, the permittivity and the bonds.", "properties": {}}, "caveats": ["The potential feels no long-range field, and it sets where the ions near the interface end up, and so the interface's dipole. Melting eight pairs again in r²SCAN moved their mean barriers by up to 0.7 eV, and the standard errors leave that out.", "A stack has a gap if r²SCAN gives it over 0.3 eV at its one k-point. The others are averaged in, and the mean is unsound if they are the majority.", "By our own rule, a cell is partly crystallised if its cations' strongest Bragg peak is over half a perfect crystal's. Glassy ones have 0.15 to 0.4 of it, and some lie between.", "The hybrid's gaps of these glasses can miss those of real films by about 2 eV either way. Silica's is 9.9 eV against a measured 8.9 (Afanas'ev and Stesmans, 2000)."], "against_photoemission": "This very pair wasn't compared. In the check's MgO on Si, the insulator's conduction edge over the channel's valence edge is 0.80 eV below one group's measured value, and the barrier for holes is 0.31 eV above what follows from that group's gap of the insulator. This design may miss by another amount.", "this_stack": {"electron_barrier_ev": 2.034, "hole_barrier_ev": 2.848, "r2scan_gap_at_one_k_point_ev": 0.237}, "mean_of_all_stacks": {"electron_barrier_ev": 1.671, "hole_barrier_ev": 3.21, "percent_with_a_gap": 90.0}, "partly_crystallised": false, "strongest_bragg_peak_of_the_cations": 0.2, "mean_atom_of_the_channel_faces": {"bonds_to_insulator_anions": 1.938, "bonds_to_insulator_cations": 0.125, "bonds_along_the_face": 0.0, "share_with_under_four_bonds": 0.062}, "largest_force_left_ev_angstrom": 0.281, "quench_ps": 14.1, "structure_from_learned_potential": {"lattice_angstrom": [[10.88, 0.0, 0.0], [0.0, 10.88, 0.0], [0.0, 0.0, 31.136]], "sites_fractional": [["Si", 0.0126, 0.0258, 0.4408], ["Si", 0.2279, 0.2289, 0.4383], ["Si", 0.9752, 0.4765, 0.439], ["Si", 0.2655, 0.7628, 0.4397], ["Si", 0.4776, 0.973, 0.4353], ["Si", 0.7691, 0.2661, 0.4382], ["Si", 0.5305, 0.5178, 0.4428], ["Si", 0.7367, 0.7277, 0.4386], ["Si", 0.1233, 0.3745, 0.3953], ["Si", 0.372, 0.1226, 0.3946], ["Si", 0.1209, 0.8748, 0.3977], ["Si", 0.3802, 0.6213, 0.3975], ["Si", 0.6266, 0.3761, 0.3956], ["Si", 0.8771, 0.128, 0.3931], ["Si", 0.6268, 0.8695, 0.3944], ["Si", 0.874, 0.62, 0.3938], ["Si", 0.0015, 0.2516, 0.3492], ["Si", 0.246, 0.9975, 0.3507], ["Si", 0.9996, 0.7499, 0.3515], ["Si", 0.2518, 0.5001, 0.352], ["Si", 0.4998, 0.2501, 0.3515], ["Si", 0.7502, 0.9994, 0.3508], ["Si", 0.4988, 0.7472, 0.3503], ["Si", 0.7487, 0.4981, 0.3494], ["Si", 0.125, 0.125, 0.3057], ["Si", 0.375, 0.375, 0.3057], ["Si", 0.125, 0.625, 0.3057], ["Si", 0.375, 0.875, 0.3057], ["Si", 0.625, 0.125, 0.3057], ["Si", 0.875, 0.375, 0.3057], ["Si", 0.625, 0.625, 0.3057], ["Si", 0.875, 0.875, 0.3057], ["Si", 0.0, 0.0, 0.2621], ["Si", 0.25, 0.25, 0.2621], ["Si", 0.0, 0.5, 0.2621], ["Si", 0.25, 0.75, 0.2621], ["Si", 0.5, 0.0, 0.2621], ["Si", 0.75, 0.25, 0.2621], ["Si", 0.5, 0.5, 0.2621], ["Si", 0.75, 0.75, 0.2621], ["Si", 0.125, 0.375, 0.2184], ["Si", 0.375, 0.125, 0.2184], ["Si", 0.125, 0.875, 0.2184], ["Si", 0.375, 0.625, 0.2184], ["Si", 0.625, 0.375, 0.2184], ["Si", 0.875, 0.125, 0.2184], ["Si", 0.625, 0.875, 0.2184], ["Si", 0.875, 0.625, 0.2184], ["Si", 0.0, 0.25, 0.1747], ["Si", 0.25, 0.0, 0.1747], ["Si", 0.0, 0.75, 0.1747], ["Si", 0.25, 0.5, 0.1747], ["Si", 0.5, 0.25, 0.1747], ["Si", 0.75, 0.0, 0.1747], ["Si", 0.5, 0.75, 0.1747], ["Si", 0.75, 0.5, 0.1747], ["Si", 0.125, 0.125, 0.131], ["Si", 0.375, 0.375, 0.131], ["Si", 0.125, 0.625, 0.131], ["Si", 0.375, 0.875, 0.131], ["Si", 0.625, 0.125, 0.131], ["Si", 0.875, 0.375, 0.131], ["Si", 0.625, 0.625, 0.131], ["Si", 0.875, 0.875, 0.131], ["Si", 0.9957, 0.0072, 0.0881], ["Si", 0.2473, 0.2547, 0.0877], ["Si", 0.0048, 0.4956, 0.0858], ["Si", 0.2526, 0.7491, 0.0877], ["Si", 0.4989, 0.0011, 0.0877], ["Si", 0.7519, 0.2476, 0.0857], ["Si", 0.5003, 0.4987, 0.0868], ["Si", 0.7575, 0.7447, 0.0886], ["Si", 0.1309, 0.3777, 0.0398], ["Si", 0.3738, 0.1311, 0.0454], ["Si", 0.1296, 0.8844, 0.0487], ["Si", 0.3776, 0.6269, 0.0432], ["Si", 0.6218, 0.3655, 0.0415], ["Si", 0.8809, 0.1333, 0.0397], ["Si", 0.6328, 0.8748, 0.0487], ["Si", 0.8917, 0.6284, 0.0417], ["Si", 0.0269, 0.2389, 0.9934], ["Si", 0.2314, 0.0242, 0.0037], ["Si", 0.0025, 0.7838, 0.0011], ["Si", 0.2748, 0.4905, 0.9962], ["Si", 0.4686, 0.2664, 0.9968], ["Si", 0.7709, 0.9773, 0.0042], ["Si", 0.5312, 0.7336, 0.0058], ["Si", 0.7294, 0.5249, 0.0106], ["Mg", 0.1153, 0.9545, 0.9219], ["O", 0.8365, 0.4334, 0.8709], ["O", 0.3374, 0.8136, 0.7948], ["O", 0.2524, 0.0076, 0.5426], ["Mg", 0.0596, 0.4848, 0.706], ["Mg", 0.8688, 0.1468, 0.5169], ["O", 0.4674, 0.0053, 0.8905], ["O", 0.414, 0.4643, 0.5715], ["Hf", 0.7558, 0.931, 0.6896], ["O", 0.2427, 0.5515, 0.9504], ["Hf", 0.4483, 0.641, 0.585], ["O", 0.7819, 0.5759, 0.7849], ["Mg", 0.7729, 0.276, 0.8471], ["O", 0.3122, 0.3254, 0.7771], ["O", 0.3086, 0.7735, 0.573], ["O", 0.7458, 0.3086, 0.7859], ["O", 0.0201, 0.1766, 0.7685], ["O", 0.5038, 0.5729, 0.7692], ["O", 0.1568, 0.1986, 0.6791], ["O", 0.7265, 0.1989, 0.4822], ["Hf", 0.9204, 0.7024, 0.6012], ["Mg", 0.3441, 0.1166, 0.9147], ["Hf", 0.4047, 0.1725, 0.7583], ["Mg", 0.576, 0.6723, 0.9147], ["Mg", 0.972, 0.206, 0.6895], ["O", 0.7647, 0.4538, 0.537], ["O", 0.1202, 0.1171, 0.9852], ["O", 0.3719, 0.8698, 0.4534], ["O", 0.0223, 0.8193, 0.552], ["O", 0.5097, 0.2446, 0.5456], ["O", 0.5913, 0.5757, 0.8577], ["O", 0.5034, 0.7918, 0.9599], ["O", 0.5483, 0.7639, 0.6297], ["O", 0.6699, 0.3227, 0.6215], ["O", 0.8999, 0.2299, 0.6319], ["Mg", 0.6412, 0.8918, 0.5922], ["O", 0.9456, 0.9242, 0.8952], ["O", 0.068, 0.0213, 0.6218], ["Mg", 0.6611, 0.4682, 0.7565], ["O", 0.8737, 0.866, 0.9923], ["Mg", 0.0438, 0.1892, 0.5999], ["O", 0.0587, 0.9708, 0.8194], ["O", 0.2025, 0.8311, 0.8826], ["O", 0.6302, 0.88, 0.7297], ["O", 0.1145, 0.9137, 0.7222], ["O", 0.6002, 0.5138, 0.692], ["Hf", 0.4656, 0.6754, 0.8222], ["O", 0.6261, 0.6178, 0.9893], ["O", 0.1406, 0.4466, 0.6512], ["Mg", 0.7371, 0.8291, 0.7826], ["Mg", 0.9162, 0.3389, 0.7671], ["Mg", 0.947, 0.6436, 0.7688], ["O", 0.5819, 0.8201, 0.8177], ["O", 0.0947, 0.7304, 0.7974], ["O", 0.4265, 0.2066, 0.6379], ["O", 0.017, 0.5302, 0.4851], ["O", 0.849, 0.078, 0.7129], ["Mg", 0.6724, 0.6274, 0.6459], ["O", 0.5201, 0.7424, 0.5336], ["O", 0.7911, 0.7703, 0.4842], ["Mg", 0.3911, 0.868, 0.9201], ["O", 0.8421, 0.5692, 0.6356], ["Hf", 0.4008, 0.884, 0.5261], ["O", 0.225, 0.2366, 0.5849], ["O", 0.1247, 0.1238, 0.4559], ["O", 0.5158, 0.0064, 0.4841], ["Mg", 0.2573, 0.9413, 0.8323], ["O", 0.8572, 0.7561, 0.8278], ["Mg", 0.8634, 0.045, 0.857], ["Hf", 0.7723, 0.5936, 0.8516], ["Hf", 0.209, 0.4549, 0.7985], ["O", 0.5324, 0.0743, 0.788], ["O", 0.4934, 0.4598, 0.4879], ["Hf", 0.6135, 0.3969, 0.5658], ["O", 0.0568, 0.6627, 0.7164], ["O", 0.0739, 0.7855, 0.9568], ["O", 0.2984, 0.5678, 0.8402], ["Mg", 0.6911, 0.6559, 0.5275], ["Mg", 0.3853, 0.1326, 0.5805], ["O", 0.9429, 0.0041, 0.4862], ["Mg", 0.8354, 0.393, 0.6485], ["Mg", 0.5811, 0.9973, 0.84], ["O", 0.0355, 0.5727, 0.5713], ["O", 0.7189, 0.9941, 0.9559], ["O", 0.3461, 0.6225, 0.6422], ["O", 0.6518, 0.0187, 0.6447], ["Mg", 0.8193, 0.8474, 0.9294], ["O", 0.9997, 0.2459, 0.5404], ["O", 0.9908, 0.3041, 0.9501], ["O", 0.4866, 0.1952, 0.9516], ["Mg", 0.8632, 0.886, 0.5264], ["Mg", 0.5412, 0.3274, 0.6708], ["Hf", 0.2621, 0.3094, 0.6456], ["O", 0.0892, 0.7566, 0.6314], ["O", 0.8477, 0.817, 0.6515], ["Mg", 0.7499, 0.1489, 0.6126], ["Hf", 0.2057, 0.7498, 0.7469], ["Mg", 0.2098, 0.0257, 0.6824], ["O", 0.6361, 0.6226, 0.4566], ["O", 0.2845, 0.9763, 0.9574], ["Hf", 0.1605, 0.9007, 0.5904], ["O", 0.8779, 0.3654, 0.453], ["O", 0.7603, 0.051, 0.5567], ["Hf", 0.4199, 0.5673, 0.708], ["Hf", 0.019, 0.7944, 0.852], ["O", 0.3747, 0.3798, 0.987], ["O", 0.225, 0.7247, 0.4872], ["O", 0.6191, 0.5708, 0.5882], ["O", 0.4984, 0.9869, 0.5664], ["Mg", 0.3814, 0.7999, 0.652], ["O", 0.412, 0.7139, 0.8889], ["Mg", 0.1701, 0.5946, 0.6197], ["O", 0.3758, 0.0345, 0.7164], ["O", 0.6991, 0.1179, 0.87], ["O", 0.3771, 0.3994, 0.6873], ["Mg", 0.9915, 0.3536, 0.8893], ["O", 0.1423, 0.3473, 0.8487], ["O", 0.5588, 0.2334, 0.7245], ["O", 0.2763, 0.0947, 0.8011], ["O", 0.0402, 0.4692, 0.7733], ["O", 0.7753, 0.7738, 0.5689], ["O", 0.3108, 0.9549, 0.6362], ["O", 0.2692, 0.2746, 0.4859], ["Mg", 0.0004, 0.8045, 0.6862], ["Mg", 0.4729, 0.0518, 0.6622], ["O", 0.8039, 0.0075, 0.7972], ["Mg", 0.1638, 0.1717, 0.5239], ["O", 0.9142, 0.3719, 0.7054], ["Hf", 0.2308, 0.6433, 0.8942], ["Mg", 0.6073, 0.0905, 0.9215], ["Mg", 0.463, 0.896, 0.7528], ["Mg", 0.6087, 0.1074, 0.5227], ["Mg", 0.0849, 0.669, 0.5187], ["Mg", 0.6881, 0.1508, 0.7615], ["Mg", 0.9474, 0.4298, 0.535], ["Hf", 0.1215, 0.1704, 0.8292], ["O", 0.1918, 0.089, 0.8837], ["O", 0.8777, 0.839, 0.7378], ["O", 0.7505, 0.7006, 0.907], ["O", 0.2629, 0.5689, 0.7467], ["O", 0.0549, 0.6292, 0.8783], ["O", 0.9463, 0.202, 0.8555], ["Hf", 0.9637, 0.997, 0.7627], ["O", 0.3745, 0.7618, 0.7129], ["Mg", 0.3834, 0.3613, 0.5209]]}, "structure_after_r2scan": {"lattice_angstrom": [[10.88, 0.0, 0.0], [0.0, 10.88, 0.0], [0.0, 0.0, 31.136]], "sites_fractional": [["Si", 0.0092, 0.0319, 0.4397], ["Si", 0.2308, 0.2302, 0.4371], ["Si", 0.9704, 0.4714, 0.4377], ["Si", 0.2596, 0.7647, 0.4361], ["Si", 0.4738, 0.9735, 0.4334], ["Si", 0.7623, 0.2614, 0.4342], ["Si", 0.5211, 0.5192, 0.443], ["Si", 0.7314, 0.7278, 0.4366], ["Si", 0.123, 0.3747, 0.3949], ["Si", 0.3714, 0.1238, 0.393], ["Si", 0.1147, 0.8778, 0.3966], ["Si", 0.3765, 0.6223, 0.3965], ["Si", 0.6192, 0.3775, 0.3954], ["Si", 0.8751, 0.1273, 0.3908], ["Si", 0.6234, 0.8697, 0.3932], ["Si", 0.8723, 0.6198, 0.3937], ["Si", 0.0016, 0.2515, 0.3485], ["Si", 0.2444, 0.9971, 0.35], ["Si", 0.9978, 0.7491, 0.3508], ["Si", 0.2506, 0.4994, 0.3511], ["Si", 0.4989, 0.2501, 0.3503], ["Si", 0.7491, 0.9977, 0.3498], ["Si", 0.4973, 0.7461, 0.3495], ["Si", 0.7463, 0.4972, 0.3495], ["Si", 0.125, 0.125, 0.3057], ["Si", 0.375, 0.375, 0.3057], ["Si", 0.125, 0.625, 0.3057], ["Si", 0.375, 0.875, 0.3057], ["Si", 0.625, 0.125, 0.3057], ["Si", 0.875, 0.375, 0.3057], ["Si", 0.625, 0.625, 0.3057], ["Si", 0.875, 0.875, 0.3057], ["Si", 0.0, 0.0, 0.2621], ["Si", 0.25, 0.25, 0.2621], ["Si", 0.0, 0.5, 0.2621], ["Si", 0.25, 0.75, 0.2621], ["Si", 0.5, 0.0, 0.2621], ["Si", 0.75, 0.25, 0.2621], ["Si", 0.5, 0.5, 0.2621], ["Si", 0.75, 0.75, 0.2621], ["Si", 0.125, 0.375, 0.2184], ["Si", 0.375, 0.125, 0.2184], ["Si", 0.125, 0.875, 0.2184], ["Si", 0.375, 0.625, 0.2184], ["Si", 0.625, 0.375, 0.2184], ["Si", 0.875, 0.125, 0.2184], ["Si", 0.625, 0.875, 0.2184], ["Si", 0.875, 0.625, 0.2184], ["Si", 0.0, 0.25, 0.1747], ["Si", 0.25, 0.0, 0.1747], ["Si", 0.0, 0.75, 0.1747], ["Si", 0.25, 0.5, 0.1747], ["Si", 0.5, 0.25, 0.1747], ["Si", 0.75, 0.0, 0.1747], ["Si", 0.5, 0.75, 0.1747], ["Si", 0.75, 0.5, 0.1747], ["Si", 0.125, 0.125, 0.131], ["Si", 0.375, 0.375, 0.131], ["Si", 0.125, 0.625, 0.131], ["Si", 0.375, 0.875, 0.131], ["Si", 0.625, 0.125, 0.131], ["Si", 0.875, 0.375, 0.131], ["Si", 0.625, 0.625, 0.131], ["Si", 0.875, 0.875, 0.131], ["Si", 0.9975, 0.0058, 0.0868], ["Si", 0.2462, 0.2558, 0.0866], ["Si", 0.0036, 0.4967, 0.0854], ["Si", 0.25, 0.7519, 0.0869], ["Si", 0.4989, 0.0023, 0.0866], ["Si", 0.7515, 0.2471, 0.0857], ["Si", 0.4978, 0.5012, 0.0867], ["Si", 0.756, 0.7464, 0.0884], ["Si", 0.1283, 0.3797, 0.0381], ["Si", 0.3725, 0.1328, 0.0432], ["Si", 0.1293, 0.885, 0.0445], ["Si", 0.3738, 0.6285, 0.0424], ["Si", 0.6194, 0.3649, 0.0417], ["Si", 0.8803, 0.1325, 0.0391], ["Si", 0.6355, 0.8772, 0.0473], ["Si", 0.8932, 0.6326, 0.0409], ["Si", 0.019, 0.2427, 0.9919], ["Si", 0.2262, 0.0329, 1.0], ["Si", 0.0048, 0.7798, 0.9965], ["Si", 0.2714, 0.4938, 0.9943], ["Si", 0.4663, 0.2729, 0.9957], ["Si", 0.7765, 0.9755, 0.0018], ["Si", 0.5278, 0.7374, 0.0062], ["Si", 0.7209, 0.5336, 0.0153], ["Mg", 0.1131, 0.0043, 0.9144], ["O", 0.8248, 0.4554, 0.8701], ["O", 0.3188, 0.8255, 0.7929], ["O", 0.2435, 0.997, 0.5373], ["Mg", 0.0712, 0.499, 0.7049], ["Mg", 0.8609, 0.1753, 0.5182], ["O", 0.4735, 0.02, 0.8908], ["O", 0.3575, 0.4694, 0.578], ["Hf", 0.7604, 0.9334, 0.6886], ["O", 0.2381, 0.5516, 0.948], ["Hf", 0.4357, 0.6372, 0.5814], ["O", 0.7671, 0.6268, 0.7853], ["Mg", 0.7673, 0.2999, 0.844], ["O", 0.2613, 0.3258, 0.7815], ["O", 0.2982, 0.7654, 0.5695], ["O", 0.736, 0.3428, 0.7826], ["O", 0.0172, 0.1949, 0.7612], ["O", 0.4872, 0.5936, 0.7695], ["O", 0.1638, 0.2026, 0.6685], ["O", 0.7178, 0.1903, 0.4766], ["Hf", 0.9153, 0.7053, 0.5972], ["Mg", 0.3514, 0.1373, 0.911], ["Hf", 0.3862, 0.1922, 0.7578], ["Mg", 0.5614, 0.6828, 0.9143], ["Mg", 0.987, 0.2204, 0.6874], ["O", 0.7948, 0.3634, 0.5422], ["O", 0.1129, 0.1223, 0.9803], ["O", 0.3666, 0.8707, 0.4499], ["O", 0.0113, 0.812, 0.5466], ["O", 0.5186, 0.2544, 0.5465], ["O", 0.5835, 0.6044, 0.8554], ["O", 0.4957, 0.7966, 0.9608], ["O", 0.5454, 0.7613, 0.6227], ["O", 0.676, 0.3255, 0.6274], ["O", 0.914, 0.2424, 0.6292], ["Mg", 0.64, 0.903, 0.5922], ["O", 0.9461, 0.9544, 0.8952], ["O", 0.0413, 0.015, 0.6102], ["Mg", 0.6532, 0.5086, 0.7582], ["O", 0.8825, 0.8701, 0.9854], ["Mg", 0.0569, 0.1889, 0.5991], ["O", 0.045, 0.9983, 0.8176], ["O", 0.1844, 0.8565, 0.8804], ["O", 0.6202, 0.911, 0.7271], ["O", 0.1127, 0.9265, 0.7179], ["O", 0.592, 0.5318, 0.6916], ["Hf", 0.4448, 0.6962, 0.8226], ["O", 0.6219, 0.6196, 0.99], ["O", 0.1467, 0.4546, 0.6494], ["Mg", 0.725, 0.8444, 0.7822], ["Mg", 0.9101, 0.3547, 0.7637], ["Mg", 0.9336, 0.6681, 0.7614], ["O", 0.556, 0.8502, 0.8114], ["O", 0.0709, 0.7596, 0.7924], ["O", 0.4323, 0.212, 0.6395], ["O", 0.0109, 0.5208, 0.4844], ["O", 0.876, 0.0722, 0.7014], ["Mg", 0.6652, 0.6292, 0.64], ["O", 0.501, 0.7383, 0.5281], ["O", 0.7804, 0.7802, 0.4819], ["Mg", 0.3948, 0.8867, 0.9209], ["O", 0.8284, 0.5669, 0.6261], ["Hf", 0.3932, 0.8853, 0.523], ["O", 0.2393, 0.229, 0.5813], ["O", 0.1269, 0.1247, 0.4521], ["O", 0.5103, 0.0069, 0.4823], ["Mg", 0.2431, 0.9591, 0.8294], ["O", 0.832, 0.8025, 0.8364], ["Mg", 0.866, 0.067, 0.8505], ["Hf", 0.7659, 0.6213, 0.8533], ["Hf", 0.1855, 0.4829, 0.8012], ["O", 0.5148, 0.1384, 0.7965], ["O", 0.4746, 0.4656, 0.4875], ["Hf", 0.6373, 0.379, 0.5681], ["O", 0.0508, 0.6771, 0.7117], ["O", 0.0825, 0.7532, 0.9543], ["O", 0.2769, 0.5991, 0.8405], ["Mg", 0.6693, 0.6842, 0.5244], ["Mg", 0.3789, 0.1065, 0.5901], ["O", 0.9385, 0.017, 0.4849], ["Mg", 0.8465, 0.3993, 0.6461], ["Mg", 0.572, 0.0222, 0.8381], ["O", 0.0325, 0.5707, 0.569], ["O", 0.7173, 0.0018, 0.9549], ["O", 0.3492, 0.6317, 0.643], ["O", 0.6611, 0.0251, 0.6433], ["Mg", 0.8128, 0.8669, 0.9233], ["O", 0.0182, 0.2412, 0.5383], ["O", 0.9775, 0.3043, 0.948], ["O", 0.4922, 0.2095, 0.9494], ["Mg", 0.8583, 0.8993, 0.5247], ["Mg", 0.5446, 0.3448, 0.6728], ["Hf", 0.274, 0.3243, 0.6385], ["O", 0.083, 0.756, 0.6267], ["O", 0.8409, 0.8117, 0.6502], ["Mg", 0.7704, 0.1484, 0.6133], ["Hf", 0.1948, 0.7638, 0.744], ["Mg", 0.2242, 0.0361, 0.6813], ["O", 0.6333, 0.6202, 0.4554], ["O", 0.2797, 0.9946, 0.9525], ["Hf", 0.1495, 0.8982, 0.5855], ["O", 0.8704, 0.3615, 0.4485], ["O", 0.7583, 0.059, 0.5555], ["Hf", 0.4074, 0.5782, 0.7061], ["Hf", 0.009, 0.8211, 0.8492], ["O", 0.3722, 0.3845, 0.9842], ["O", 0.2148, 0.7221, 0.4824], ["O", 0.6101, 0.5601, 0.5744], ["O", 0.4949, 0.9841, 0.5637], ["Mg", 0.3842, 0.8132, 0.6482], ["O", 0.3958, 0.7329, 0.8894], ["Mg", 0.1742, 0.5959, 0.6139], ["O", 0.3797, 0.0462, 0.7166], ["O", 0.7015, 0.1364, 0.8671], ["O", 0.3754, 0.4021, 0.6902], ["Mg", 0.9803, 0.3678, 0.8881], ["O", 0.1298, 0.3741, 0.8503], ["O", 0.5583, 0.2242, 0.7192], ["O", 0.2614, 0.0956, 0.7912], ["O", 0.0212, 0.4958, 0.7743], ["O", 0.7668, 0.782, 0.5667], ["O", 0.2928, 0.9581, 0.6296], ["O", 0.2766, 0.2714, 0.4844], ["Mg", 0.0041, 0.8197, 0.6795], ["Mg", 0.517, 0.094, 0.6771], ["O", 0.7944, 0.0394, 0.7891], ["Mg", 0.1725, 0.1638, 0.5218], ["O", 0.9246, 0.3874, 0.7027], ["Hf", 0.2064, 0.671, 0.8986], ["Mg", 0.6149, 0.1066, 0.9202], ["Mg", 0.4526, 0.8973, 0.7506], ["Mg", 0.6039, 0.109, 0.5216], ["Mg", 0.0786, 0.6651, 0.5155], ["Mg", 0.6722, 0.178, 0.7655], ["Mg", 0.9699, 0.4175, 0.538], ["Hf", 0.1248, 0.2034, 0.8207], ["O", 0.2034, 0.1189, 0.8754], ["O", 0.8705, 0.8476, 0.7383], ["O", 0.737, 0.7136, 0.9099], ["O", 0.2472, 0.5766, 0.7443], ["O", 0.0393, 0.6518, 0.8732], ["O", 0.9431, 0.2286, 0.8466], ["Hf", 0.961, 0.013, 0.7577], ["O", 0.3636, 0.7758, 0.7103], ["Mg", 0.3773, 0.3603, 0.5262]]}, "definitions": "The barrier for holes is the channel's valence edge less the insulator's, and that for electrons is the insulator's conduction edge less the channel's. By our own rule, the glass's valence edge passes over one filled level for every 20 anions, which in oxides usually puts it 0.2 to 0.7 eV under the highest, and with nitrogen can put it further. Its conduction edge passes over up to as many empty levels that are spread over fewer than ten atoms.", "run_times": ["r²SCAN and HSE06 on the channel's crystal in our DFT code (8 atoms): 26 s on 16 vCPUs (Intel Xeon).", "melt, quench and vibrations of the glass with PET-MAD, 6 runs (115 atoms): 2,476 to 5,601 s each on 4 vCPUs (AMD EPYC).", "r²SCAN relaxation of the glass in our DFT code, 6 runs (115 atoms): 113 to 581 s each on 16 vCPUs (AMD EPYC, Intel Xeon).", "levels of the glass in our DFT code, once with HSE06 and twice with dielectric-dependent PBE0, 6 runs (115 atoms): 352 to 670 s each on 16 vCPUs (AMD EPYC, Intel Xeon).", "melt and quench of the insulator on the channel with PET-MAD, 10 runs (233 atoms): 897 to 1,316 s each on 16 vCPUs (AMD EPYC, Intel Xeon).", "r²SCAN relaxation of the stack in our DFT code, 10 runs (233 atoms): 163 to 387 s each on 16 vCPUs (AMD EPYC, Intel Xeon)."]}